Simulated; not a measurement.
{"formula": "Zn3As2", "space_group": "P4_2/nmc", "property": "an insulator's gap by GW with its levels iterated, and r²SCAN's screening held", "method": {"name": "evGW₀, starting from the crystal as relaxed in r²SCAN", "program": "VASP 6.6.1; our DFT code", "as_run": ["evGW₀, by VASP on top of our DFT code's G₀W₀, on the structure that r²SCAN relaxed in our DFT code, without spin–orbit coupling or phonons. The levels in G are iterated, while the orbitals and the screening stay r²SCAN's."], "by_quantity": ["band gap, least direct gap: evGW₀"], "in_general": "The quasiparticle levels are put back into the Green's function until they reproduce themselves, while the orbitals and the screening stay r²SCAN's. That suits s and p semiconductors, and fails where r²SCAN's bands are poor. Spin–orbit coupling and phonons are left out. On nine simple solids it missed measured gaps, with phonons' effect removed, by 0.1 eV on average and 0.4 at worst. Our DFT code calculates the first step and VASP the further cycles. Our own scripts extrapolate the first step in plane waves and k-points, add the cycles' change, and interpolate onto denser bands."}, "notes": ["evGW₀, by VASP on top of our DFT code's G₀W₀, on the structure that r²SCAN relaxed in our DFT code, without spin–orbit coupling or phonons. The levels in G are iterated, while the orbitals and the screening stay r²SCAN's."], "caution": "Some of these results are doubtful; see the notes after them.", "values": {"band_gap_by_evGW₀_in_eV": 0.63, "least_direct_gap_by_evGW₀_in_eV": 0.63}, "structure": {"origin_choice": 2, "cell": {"a": 8.316, "c": 11.736}, "sites": [["Zn", "8g", 0.25, 0.0302, 0.136], ["Zn", "8g", 0.25, 0.5029, 0.3951], ["Zn", "8g", 0.25, 0.5285, 0.8607], ["As", "4c", 0.75, 0.25, 0.0022], ["As", "4d", 0.25, 0.25, 0.4962], ["As", "8f", 0.002, 0.998, 0.25]], "relaxed_in": "r²SCAN", "starting_structure": "a calculated one from the Materials Project"}, "notes_on_the_results": {"notes": ["Band gap by evGW₀: 0.63 eV, direct, at Γ.", "Between the two edge states r²SCAN gives a gap of 0.22 eV, one step of GW from it gives 0.57 and evGW₀ gives 0.63.", "One step keeps only the share Z of the correction, 0.75 at the top and 0.76 at the bottom, and iterating the levels restores part of the rest.", "Convergence: the first step is our DFT code's, extrapolated in its k-mesh and basis, with a remainder that is fitted to higher cutoffs in small cells. What the cycles add to it is VASP's, on 2 k-points with the screening cut off at 100 eV. The numerical error is about ±0.09 eV, its largest part from the first step's extrapolations.", "So narrow a gap in r²SCAN screens too strongly, which these cycles don't mend."], "on_the_method": {"caveats": ["So narrow a gap in r²SCAN screens too strongly, which these cycles don't mend.", "The numerical error is about ±0.09 eV, its largest part from the first step's extrapolations."], "uncertainty_of_the_calculation": {"band gap": "0.09 eV"}}}, "run_times": {"this_calculation": ["Our DFT code, G₀W₀@r²SCAN quasiparticle energies with their ground state, 2 runs (40 atoms): 3.2 min (1 k-point, 2,343 bands, 105 eV screening cutoff) and 20 min (4 k-points, 2,107 bands, 100 eV screening cutoff) on 16 vCPUs.", "Our DFT code, G₀W₀@r²SCAN quasiparticle energies with their ground state, 3 runs (40 atoms): from 8.6 min (1 k-point, 4,266 bands, 165 eV screening cutoff) to 86 min (1 k-point, 8,087 bands, 260 eV screening cutoff) on 60 vCPUs (AMD EPYC), summing to 1.8 h.", "Our DFT code, G₀W₀@r²SCAN quasiparticle energies with their ground state (40 atoms, 1 k-point, 2,107 bands, 100 eV screening cutoff): 23 min on 4 vCPUs (AMD EPYC).", "Our DFT code, r²SCAN single point with band energies (40 atoms, 36 k-points, bands at 1 k-point): 36 s on 16 vCPUs (Intel Xeon)."]}}